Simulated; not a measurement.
{"formula": "CuZn2Ga", "space_group": "Cmcm", "property": "relaxed structure and formation energy", "method": {"name": "r²SCAN", "program": "dft", "known_error": "On alloys and other crystals with few anions or none in our tests, it missed measured formation enthalpies by 0.05 eV per atom and volumes by 1.5% on average. Its competing phases and elements may have used any of our builds. Put on one zero, their energies agreed within 0.13 meV per atom in nine of ten, but about one magnetic run in fifty ended in another state."}, "notes": ["The hull is built from a list of measured and predicted phases of these elements, in the same method. Most of those were relaxed by a learned potential and then loosely by DFT, which in a few left the potential's cell as it was.", "In our tests the cohesive energies of 22 transition metals missed by 0.4 eV per atom on average, and a compound carries its elements' errors in proportion.", "The states at the Fermi level are averaged over about 0.1 eV.", "The crystal's structure is within 0.1 Å of space group P6_3/mmc.", "The formation energy is relative to fcc Cu, hcp Zn and α-Ga.", "Our list of phases has no other structure of this formula, so none was compared."], "values": {"formation_energy_eV_per_atom": -0.019, "energy_above_hull_meV_per_atom": 68, "cohesive_energy_eV_per_atom": 2.44, "band_gap_eV": 0.0, "states_at_fermi_level_per_eV_per_atom": 0.28, "unenhanced_sommerfeld_coefficient_mJ_per_K2_per_mol_of_atoms": 0.67, "density_g_per_cm3": 7.61, "volume_Å3_per_atom": 14.4, "magnetic_order": "none", "dimensions_of_bonding": 3, "is_polar": false, "nearest_neighbours_Å": {"Cu–Ga": 2.41, "Cu–Zn": 2.51}, "neighbours": {"Cu": "3 Ga at 2.41 Å and 8 Zn (2 at 2.51, 2 at 2.73 and 4 at 2.75 Å)", "Zn": "4 Cu (1 at 2.51, 1 at 2.73 and 2 at 2.75 Å), 4 Zn (1 at 2.65 and 3 at 2.68 Å) and 3 Ga (1 at 2.74 and 2 at 2.75 Å)", "Ga": "3 Cu at 2.41 Å and 6 Zn (2 at 2.74 and 4 at 2.75 Å)"}, "shortest_distances_of_other_pairs_Å": {"Ga–Ga": 3.83}, "lowest_mixture_of_other_formulas": [{"formula": "Cu17Zn35", "space_group": "P1", "share_of_atoms": 0.743, "formation_energy_eV_per_atom": -0.115, "structure_is_from": "the Materials Project"}, {"formula": "Ga", "share_of_atoms": 0.236}, {"formula": "CuGa2", "space_group": "Fm-3m", "share_of_atoms": 0.021, "formation_energy_eV_per_atom": -0.099, "structure_is_by_analogy": true}], "energy_above_that_mixture_meV_per_atom": 68}, "structure": {"cell": {"a": 4.18, "b": 7.2, "c": 7.657}, "sites": [["Cu", "4c", 0, 0.1653, 0.25], ["Zn", "8f", 0, 0.167, 0.5773], ["Ga", "4c", 0, 0.4993, 0.25]], "relaxed_in": "r²SCAN", "before_relaxation": {"source": "a calculated one from the Alexandria database", "space_group": "Cmcm", "cell": {"a": 4.335, "b": 7.398, "c": 7.603}, "sites": [["Cu", "4c", 0, 0.1598, 0.25], ["Zn", "8f", 0, 0.1695, 0.5768], ["Ga", "4c", 0, 0.4952, 0.25]]}}, "notes_on_the_results": {"notes": ["DFT reaches this structure both by itself and after a learned potential has taken the relaxation's first steps. No distortion of lower symmetry was looked for, except any that an order of spins or orbitals brings, so the crystal may be unstable against one.", "The CuGa₂ in the mixture lies 21 meV per atom below a measured form, which is in space group P4/mmm (COD 1524302).", "No lower state came from starting with parallel spins."]}, "run_times": {"relaxation_and_ground_state": ["The learned potential PET-MAD, first guess at the structure, which DFT may not use (8 atoms): 10 s on 4 vCPUs (AMD EPYC).", "r²SCAN single point, 5 runs (8 atoms): from 13 s (81 k-points, spin-polarised) to 19 s (320 k-points, spin-polarised, light settings) on 4 vCPUs (Intel Xeon), summing to 81 s.", "r²SCAN relaxation, 2 runs (8 atoms): 13 s (768 k-points, 8 steps) and 14 s (405 k-points, 7 steps) on 16 vCPUs.", "r²SCAN relaxation (8 atoms, 120 k-points, 6 steps): 18 s on 4 vCPUs (Intel Xeon).", "r²SCAN single point with band energies (8 atoms, 384 k-points, bands at 333 k-points): 8 s on 16 vCPUs (AMD EPYC).", "Together these used 17 vCPU-minutes."]}}